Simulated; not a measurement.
{"material": "MoO₃ on MoSe₂", "family": "stacked monolayers of unlike semiconductors", "design": {"first": "MoSe2", "second": "MoO3"}, "what": "The band offsets of one monolayer on another. The barrier for an electron is the second sheet's conduction edge less the first's, and for a hole the first's valence edge less the second's. Where a sheet's two faces are of different elements, the one named last faces the other sheet. A polar sheet's free structure may be given either way up. No sheet's stability was tested. Structures are Cartesian, in Å.", "method": "The programs are VASP 6.6.1 (our patched build r9) and our DFT code, both without spin polarisation. Each free sheet is relaxed in r²SCAN+rVV10 in VASP, within its structure type, after a rough relaxation in PBEsol. Its band edges against the vacuum are from HSE06 in VASP, plus a shift by spin–orbit coupling. Its r²SCAN edges, which are given for comparison, are also VASP's, without the coupling. For MoSe₂, the spin–orbit shift is from r²SCAN in VASP. For MoO₃, the spin–orbit shift is from r²SCAN in VASP. A slightly strained common cell gives the spacing, the binding and the dipole that joining makes, which is added to the offsets. The stack is relaxed in r²SCAN+rVV10 in VASP, with no dipole correction, and then in our DFT code, with a dipole correction, to forces of 0.03 eV/Å. Its binding and dipole are from single points in r²SCAN+rVV10 in our DFT code, with a dipole correction and without spin–orbit coupling. The common cell stands for a twisted or incommensurate stack, on which the spacing and binding depend. The sheets' mixing of states and screening of each other are left out, as are excitons, and an alloy is one ordered cell. The check against measurements used only VASP, with spin–orbit shifts from r²SCAN, so the steps in our DFT code are untested against measurement.", "check_against_measurements": {"summary": "No barrier for electrons was scored against a measurement in this family. Five between dichalcogenides of Mo, W or Pt were missed by 0.07 eV on average (Baranowski 2017, Li 2021, Catanzaro 2023, Zhao 2024, Zhang 2025). The one that was found for another sheet, from MoS₂ into BN, is converted from two measurements for holes that disagree (Xing 2020, Huberich 2026), and the calculation is 1.3 eV under their mean. The barrier for holes failed its check, mostly through doubtful measurements that it missed by up to 2.8 eV, as from WSe₂ into SnS₂ (Zribi 2019). It was 0.4 to 0.5 eV too small into BN from three dichalcogenides (Ulstrup 2019, Sushko 2020, Magorrian 2022), and 0.4 too large from MoSe₂ into PbI₂ (Xiao 2020). From WS₂ into GaS it is 0.97 eV, against 0.58 for stoichiometric GaS and 0.92 for a sulphur-poor film (Lu 2021). The least change below is a guess from those misses. No binding energy was checked.", "properties": {"barrier for electrons": {"bar": "unchecked", "least_change_taken_as_resolved": "0.6 eV"}}, "failed": {"barrier for holes": "an error in a change of 1.12 eV, against a bar of 0.35 and 1.07 for predicting no change, mostly through three doubtful measurements among nine"}}, "caution": "Some of these results are doubtful; see the notes after them.", "first": {"name": "MoSe2", "formula": "MoSe2", "structure_type": "trigonal prisms, like MoS₂", "edges_against_the_facing_vacuum_eV": {"r2SCAN": {"valence": -5.551, "conduction": -3.987}, "HSE06": {"valence": -5.744, "conduction": -3.84}, "HSE06_with_spin_orbit_shift": {"valence": -5.643, "conduction": -3.849}}, "edges_in_this_cell's_zone": ["K", "K"], "gap_eV": 1.795, "least_direct_gap_eV": 1.795, "vacuum_rise_from_far_to_facing_side_eV": 0.0, "before_relaxing": {"symbols": ["Se", "Mo", "Se"], "cell": [[3.3536, 0.0, 0.0], [-1.6768, 2.904303, 0.0], [0.0, 0.0, 17.349461]], "positions": [[-0.0, 1.936202, 7.0], [0.0, 0.0, 8.674731], [-0.0, 1.936202, 10.349461]]}, "relaxed": {"symbols": ["Se", "Mo", "Se"], "cell": [[3.307754, 0.0, 0.0], [-1.653877, 2.864599, 0.0], [0.0, 0.0, 17.318361]], "positions": [[-0.0, 1.909733, 7.0], [-0.0, 0.0, 8.65918], [-0.0, 1.909733, 10.318361]]}}, "second": {"name": "MoO3", "formula": "MoO3", "structure_type": "a double layer of distorted octahedra, as in α-MoO₃", "edges_against_the_facing_vacuum_eV": {"r2SCAN": {"valence": -8.872, "conduction": -6.752}, "HSE06": {"valence": -9.577, "conduction": -6.537}, "HSE06_with_spin_orbit_shift": {"valence": -9.576, "conduction": -6.539}}, "edges_in_this_cell's_zone": ["1.18 Å⁻¹ from Γ", "Γ"], "gap_eV": 3.037, "least_direct_gap_eV": 4.009, "vacuum_rise_from_far_to_facing_side_eV": 0.0, "before_relaxing": {"symbols": ["Mo", "O", "Mo", "O", "O", "O", "O", "O"], "cell": [[3.697, 0.0, 0.0], [0.0, 3.962, 0.0], [0.0, 0.0, 20.131664]], "positions": [[2.77275, 0.33677, 8.661814], [0.92425, 0.007528, 9.180178], [0.92425, 3.62523, 11.46985], [2.77275, 2.064598, 8.844766], [2.77275, 3.954472, 10.951486], [2.77275, 0.137878, 7.0], [0.92425, 1.897402, 11.286898], [0.92425, 3.824122, 13.131664]]}, "relaxed": {"symbols": ["Mo", "O", "Mo", "O", "O", "O", "O", "O"], "cell": [[3.667456, 0.0, 0.0], [0.0, 3.869042, 0.0], [0.0, 0.0, 20.28206]], "positions": [[2.750592, 0.274775, 8.664203], [0.916864, -0.008938, 9.208297], [0.916864, 3.594267, 11.617857], [2.750592, 2.016158, 8.907347], [2.750592, 3.877981, 11.073763], [2.750592, 0.137894, 7.0], [0.916864, 1.852884, 11.374713], [0.916864, 3.731148, 13.28206]]}}, "alignment": "type III by the free sheets, with the conduction edge of MoO₃ 0.90 eV below the valence edge of MoSe₂. The dipole would part those edges by 0.13 eV, but it includes electrons that cross between the sheets, which can't open a gap", "barriers_from_first_into_second_eV": {"electron": -1.661, "hole": 2.903}, "stack": {"principal_strains": [[0.0107, -0.0112], [0.0115, -0.0104]], "spacing_A": 2.958, "rigid_binding_meV_per_A2": 12.6, "rise_of_second_sheet_by_the_dipole_eV": 1.029, "before_relaxing": {"symbols": ["Se", "Mo", "Se", "Se", "Mo", "Se", "Se", "Mo", "Se", "Se", "Mo", "Se", "Se", "Mo", "Se", "Se", "Mo", "Se", "Se", "Mo", "Se", "Se", "Mo", "Se", "Se", "Mo", "Se", "Se", "Mo", "Se", "Se", "Mo", "Se", "Se", "Mo", "Se", "Mo", "O", "Mo", "O", "O", "O", "O", "O", "Mo", "O", "Mo", "O", "O", "O", "O", "O", "Mo", "O", "Mo", "O", "O", "O", "O", "O", "Mo", "O", "Mo", "O", "O", "O", "O", "O", "Mo", "O", "Mo", "O", "O", "O", "O", "O", "Mo", "O", "Mo", "O", "O", "O", "O", "O", "Mo", "O", "Mo", "O", "O", "O", "O", "O", "Mo", "O", "Mo", "O", "O", "O", "O", "O"], "cell": [[8.657853, 0.0, 0.0], [2.391454, 13.12539, 0.0], [0.0, 0.0, 26.588421]], "positions": [[8.593906, 10.208636, 7.0], [7.964068, 12.031607, 8.65918], [8.593906, 10.208636, 10.318361], [5.508667, 9.114854, 7.0], [4.878829, 10.937825, 8.65918], [5.508667, 9.114854, 10.318361], [7.996042, 6.927289, 7.0], [7.366205, 8.75026, 8.65918], [7.996042, 6.927289, 10.318361], [2.423428, 8.021071, 7.0], [1.793591, 9.844042, 8.65918], [2.423428, 8.021071, 10.318361], [4.910803, 5.833506, 7.0], [4.280966, 7.656477, 8.65918], [4.910803, 5.833506, 10.318361], [7.398179, 3.645941, 7.0], [6.768341, 5.468912, 8.65918], [7.398179, 3.645941, 10.318361], [1.825564, 4.739724, 7.0], [1.195727, 6.562695, 8.65918], [1.825564, 4.739724, 10.318361], [4.31294, 2.552159, 7.0], [3.683102, 4.37513, 8.65918], [4.31294, 2.552159, 10.318361], [6.800315, 0.364594, 7.0], [6.170478, 2.187565, 8.65918], [6.800315, 0.364594, 10.318361], [1.227701, 1.458376, 7.0], [0.597864, 3.281347, 8.65918], [1.227701, 1.458376, 10.318361], [6.10653, 12.396201, 7.0], [3.085239, 1.093782, 8.65918], [6.10653, 12.396201, 10.318361], [3.021292, 11.302419, 7.0], [0.0, 0.0, 8.65918], [3.021292, 11.302419, 10.318361], [5.69481, 7.669551, 17.924218], [4.651513, 9.189915, 17.380124], [7.953524, 10.717861, 14.970564], [7.29063, 8.407987, 17.681074], [8.996822, 9.197496, 15.514658], [5.569371, 7.611506, 19.588421], [6.357704, 9.979424, 15.213708], [8.078963, 10.775905, 13.306361], [9.240437, 9.310224, 17.924218], [8.197139, 10.830589, 17.380124], [2.841298, 12.358534, 14.970564], [2.178404, 10.048661, 17.681074], [3.884596, 10.83817, 15.514658], [9.114998, 9.25218, 19.588421], [9.903331, 11.620098, 15.213708], [2.966737, 12.416579, 13.306361], [3.715783, 2.747529, 17.924218], [2.672486, 4.267894, 17.380124], [5.974497, 5.795839, 14.970564], [5.311603, 3.485966, 17.681074], [7.017795, 4.275475, 15.514658], [3.590344, 2.689485, 19.588421], [4.378677, 5.057403, 15.213708], [6.099936, 5.853884, 13.306361], [7.26141, 4.388203, 17.924218], [6.218113, 5.908568, 17.380124], [9.520124, 7.436513, 14.970564], [8.857229, 5.12664, 17.681074], [1.905569, 5.916149, 15.514658], [7.135971, 4.330159, 19.588421], [7.924304, 6.698077, 15.213708], [9.645563, 7.494558, 13.306361], [2.149183, 6.028877, 17.924218], [9.763739, 7.549242, 17.380124], [4.407897, 9.077187, 14.970564], [3.745003, 6.767313, 17.681074], [5.451195, 7.556822, 15.514658], [2.023744, 5.970832, 19.588421], [2.812078, 8.33875, 15.213708], [4.533336, 9.135231, 13.306361], [4.12821, 10.950898, 17.924218], [3.084913, 12.471263, 17.380124], [3.99547, 0.873818, 14.970564], [5.72403, 11.689335, 17.681074], [7.430222, 12.478844, 15.514658], [4.002771, 10.892854, 19.588421], [4.791104, 13.260772, 15.213708], [4.120909, 0.931863, 13.306361], [7.673837, 12.591572, 17.924218], [4.239086, 0.986547, 17.380124], [7.541097, 2.514492, 14.970564], [6.878203, 0.204618, 17.681074], [8.584395, 0.994127, 15.514658], [7.548398, 12.533527, 19.588421], [5.945277, 1.776055, 15.213708], [7.666536, 2.572536, 13.306361], [8.828009, 1.106856, 17.924218], [7.784712, 2.62722, 17.380124], [2.42887, 4.155166, 14.970564], [1.765976, 1.845292, 17.681074], [3.472168, 2.634801, 15.514658], [8.70257, 1.048811, 19.588421], [9.490904, 3.416729, 15.213708], [2.554309, 4.21321, 13.306361]]}, "relaxed": {"symbols": ["Se", "Mo", "Se", "Se", "Mo", "Se", "Se", "Mo", "Se", "Se", "Mo", "Se", "Se", "Mo", "Se", "Se", "Mo", "Se", "Se", "Mo", "Se", "Se", "Mo", "Se", "Se", "Mo", "Se", "Se", "Mo", "Se", "Se", "Mo", "Se", "Se", "Mo", "Se", "Mo", "O", "Mo", "O", "O", "O", "O", "O", "Mo", "O", "Mo", "O", "O", "O", "O", "O", "Mo", "O", "Mo", "O", "O", "O", "O", "O", "Mo", "O", "Mo", "O", "O", "O", "O", "O", "Mo", "O", "Mo", "O", "O", "O", "O", "O", "Mo", "O", "Mo", "O", "O", "O", "O", "O", "Mo", "O", "Mo", "O", "O", "O", "O", "O", "Mo", "O", "Mo", "O", "O", "O", "O", "O"], "cell": [[8.657853, 0.0, 0.0], [2.391454, 13.12539, 0.0], [0.0, 0.0, 26.629082]], "positions": [[8.576035, 10.247252, 7.031839], [7.95185, 12.048453, 8.716673], [8.585226, 10.209305, 10.338147], [5.488943, 9.14573, 7.024288], [4.868513, 10.954464, 8.697471], [5.504157, 9.128866, 10.333707], [7.972821, 6.941116, 7.026041], [7.356494, 8.764568, 8.673268], [7.973735, 6.957908, 10.347872], [2.403125, 8.04225, 7.022165], [1.785063, 9.858435, 8.680045], [2.411476, 8.046151, 10.341122], [4.884525, 5.844952, 7.036901], [4.266974, 7.675014, 8.678816], [4.88112, 5.869708, 10.351871], [7.373622, 3.657392, 7.061719], [6.747594, 5.490306, 8.697036], [7.370597, 3.692153, 10.373228], [1.798874, 4.750686, 7.049153], [1.177356, 6.584917, 8.686783], [1.794483, 4.784493, 10.35834], [4.292334, 2.566582, 7.071828], [3.661658, 4.394079, 8.708887], [4.288161, 2.589973, 10.3884], [6.784526, 0.394725, 7.073964], [6.153115, 2.206445, 8.732684], [6.778488, 0.380472, 10.393603], [1.210043, 1.479546, 7.076686], [0.577695, 3.300075, 8.721569], [1.20479, 1.485364, 10.395918], [6.091512, 12.433952, 7.062187], [3.070401, 1.111681, 8.736069], [6.085853, 12.401847, 10.379718], [3.005396, 11.343672, 7.046013], [2.378046, 13.142269, 8.730681], [3.004517, 11.300712, 10.357788], [5.719365, 7.664703, 17.925434], [4.658965, 9.173738, 17.370714], [7.944305, 10.709853, 14.995165], [7.294021, 8.393851, 17.700193], [8.990447, 9.184663, 15.52433], [5.577179, 7.588478, 19.58343], [6.362948, 9.970504, 15.192048], [8.066352, 10.84419, 13.333143], [9.264164, 9.302948, 17.932717], [8.205619, 10.814004, 17.379698], [2.840329, 12.348563, 14.999874], [2.181086, 10.032323, 17.710764], [3.879311, 10.825638, 15.55103], [9.119672, 9.223832, 19.590341], [9.916564, 11.614025, 15.202523], [2.977708, 12.463797, 13.336713], [3.742898, 2.751556, 17.949312], [2.681865, 4.257149, 17.368378], [5.989847, 5.775088, 14.971908], [5.316892, 3.480087, 17.719883], [7.027495, 4.252142, 15.536924], [3.590993, 2.704068, 19.607842], [4.407205, 5.041581, 15.179264], [6.159008, 5.826871, 13.308017], [7.288069, 4.391628, 17.936197], [6.227651, 5.895645, 17.355323], [9.525527, 7.41935, 14.96862], [8.863235, 5.11742, 17.703332], [1.909366, 5.895326, 15.52016], [7.140439, 4.34491, 19.594887], [7.944808, 6.685652, 15.193449], [9.65839, 7.481208, 13.301922], [2.174356, 6.028693, 17.926512], [9.770996, 7.534404, 17.359683], [4.399417, 9.062693, 14.981292], [3.749778, 6.755274, 17.697285], [5.448168, 7.541614, 15.518846], [2.030447, 5.965815, 19.584907], [2.819024, 8.326315, 15.202678], [4.506689, 9.151603, 13.315143], [4.151453, 10.943335, 17.94616], [3.09456, 12.457146, 17.397064], [3.99933, 0.854243, 14.997958], [5.726616, 11.671636, 17.727848], [7.42698, 12.467411, 15.581183], [4.004029, 10.859457, 19.603466], [2.417171, 0.124833, 15.215985], [4.142698, 0.913175, 13.332163], [7.698432, 12.586333, 17.955489], [4.247362, 0.974736, 17.409623], [7.547525, 2.484837, 14.991697], [6.881296, 0.190277, 17.736507], [8.588009, 0.97935, 15.586069], [7.552329, 12.500264, 19.613106], [5.963756, 1.758066, 15.21275], [7.702318, 2.498162, 13.326338], [8.85413, 1.106602, 17.956303], [7.792604, 2.616427, 17.394198], [2.441671, 4.126368, 14.983798], [1.769547, 1.837667, 17.734078], [3.481383, 2.614084, 15.568597], [8.704176, 1.037354, 19.614421], [0.856697, 3.396168, 15.186788], [2.621335, 4.147021, 13.321024]]}}, "notes_on_the_results": {"warnings": ["Whatever its alignment is said to be, the junction has next to no gap, by HSE06's or r²SCAN's edges or at the k-points of the strained stack. Electrons can then cross between the sheets, which the stack's coarse k-mesh counts badly, so the dipole, the barriers and the type of alignment are unreliable.", "MoO₃ isn't polar when free, but distorts in the stack. By our DFT code's single point on that sheet alone, the vacuum level then falls by 0.07 eV across it (4% of the smaller gap), from the first sheet's side to the second's. The dipole and the barriers leave that step out."]}, "run_times": ["relaxation in r²SCAN+rVV10, in our DFT code (100 atoms): 536 s on 16 vCPUs (Intel Xeon).", "single point in r²SCAN+rVV10, in our DFT code, 2 runs (64 to 100 atoms): 26 to 259 s each on 16 vCPUs (AMD EPYC, Intel Xeon).", "single point in r²SCAN+rVV10, in our DFT code (36 atoms): 51 s on 8 vCPUs (AMD EPYC)."]}